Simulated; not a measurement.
{"formula": "Ba6ON2F3", "space_group": "C2/m", "property": "relaxed structure and formation energy", "method": {"name": "r²SCAN", "program": "dft", "known_error": "On oxides and halides in our tests, it missed measured formation enthalpies by 0.07 eV per atom and volumes by 1% on average. Its competing phases and elements may have used any of our builds. Put on one zero, their energies agreed within 0.13 meV per atom in nine of ten, but about one magnetic run in fifty ended in another state."}, "notes": ["A learned potential took the relaxation's first steps, and DFT finished it. No distortion of lower symmetry was looked for, except any that an order of spins or orbitals brings, so the crystal may be unstable against one.", "The hull is built from a list of measured and predicted phases of these elements, in the same method. Most of those were relaxed by a learned potential and then loosely by DFT, which in a few left the potential's cell as it was.", "The states at the Fermi level are averaged over about 0.1 eV.", "A label such as Ba1 counts that element's sites, in the structure's order.", "The formation energy is relative to bcc Ba, O₂ molecules, N₂ molecules and F₂ molecules.", "Our list of phases has no other structure of this formula, so none was compared."], "values": {"formation_energy_eV_per_atom": -2.273, "energy_above_hull_meV_per_atom": 39, "cohesive_energy_eV_per_atom": 4.55, "band_gap_eV": 0.0, "states_at_fermi_level_per_eV_per_atom": 0.2, "unenhanced_sommerfeld_coefficient_mJ_per_K2_per_mol_of_atoms": 0.48, "density_g_per_cm3": 5.76, "volume_Å3_per_atom": 22.21, "magnetic_order": "none", "dimensions_of_bonding": 3, "is_polar": false, "nearest_neighbours_Å": {"Ba–N": 2.72, "Ba–O": 2.74, "Ba–F": 2.83}, "neighbours": {"Ba1": "2 N at 2.72 Å, 1 O at 2.75 Å and 3 F (1 at 2.88 and 2 at 2.94 Å) [BaN₂OF₃ octahedron]", "Ba2": "2 N at 2.73 and 2.74 Å, 1 O at 2.74 Å and 3 F (1 at 2.83 and 2 at 2.89 Å) [BaN₂OF₃ octahedron, angles 85 to 93°]", "O": "6 Ba (4 at 2.74 and 2 at 2.75 Å)", "N": "6 Ba (2 at 2.72, 2 at 2.73 and 2 at 2.74 Å)", "F1": "6 Ba (2 at 2.88 and 4 at 2.89 Å)", "F2": "6 Ba (2 at 2.83, 2 at 2.89 and 2 at 2.94 Å)"}, "shortest_distances_of_other_pairs_Å": {"Ba–Ba": 3.77}, "lowest_mixture_of_other_formulas": [{"formula": "Ba12N7", "space_group": "P2/m", "share_of_atoms": 0.396, "formation_energy_eV_per_atom": -0.624, "structure_is_from": "our own calculations"}, {"formula": "BaF2", "space_group": "Fm-3m", "share_of_atoms": 0.375, "formation_energy_eV_per_atom": -4.183, "structure_is_from": "the Materials Project"}, {"formula": "BaO", "space_group": "Fm-3m", "share_of_atoms": 0.167, "formation_energy_eV_per_atom": -2.759, "structure_is_from": "the Materials Project"}, {"formula": "Ba2N", "space_group": "R-3m", "share_of_atoms": 0.062, "formation_energy_eV_per_atom": -0.59, "structure_is_from": "the Materials Project"}], "energy_above_that_mixture_meV_per_atom": 39}, "structure": {"cell": {"a": 6.854, "b": 11.864, "c": 6.941, "beta": 109.23}, "sites": [["Ba", "4i", 0.2587, 0, 0.7694], ["Ba", "8j", 0.2439, 0.1673, 0.23], ["O", "2a", 0, 0, 0], ["N", "4g", 0, 0.3343, 0], ["F", "2d", 0, 0.5, 0.5], ["F", "4h", 0, 0.1728, 0.5]], "relaxed_in": "r²SCAN", "before_relaxation": {"source": "a calculated one from the Alexandria database", "space_group": "C2/m", "cell": {"a": 6.928, "b": 12.011, "c": 7.083, "beta": 109.06}, "sites": [["Ba", "4i", 0.26, 0, 0.7717], ["Ba", "8j", 0.2435, 0.1676, 0.2279], ["O", "2a", 0, 0, 0], ["N", "4g", 0, 0.3342, 0], ["F", "2d", 0, 0.5, 0.5], ["F", "4h", 0, 0.1733, 0.5]]}}, "notes_on_the_results": {"notes": ["Through its 1 O, 2 N and 3 F, each Ba shares edges with 12 Ba, and corners with 6 Ba (Ba–N/O/F–Ba 177 to 180°).", "No moments survive from a start with parallel spins.", "Its Fermi level lies about 0.6 eV above a gap of about 1.2 eV, with 1 electron between them for every 12 atoms."]}, "run_times": {"relaxation_and_ground_state": ["The learned potential PET-MAD, first guess at the structure, which DFT may not use (12 atoms): 12 s on 4 vCPUs (AMD EPYC).", "r²SCAN single point, 2 runs (12 atoms): 11 s (5×5×5 k-mesh, light settings) and 20 s (36 k-points, spin-polarised) on 4 vCPUs (AMD EPYC).", "r²SCAN single point, 2 runs (12 atoms): 11 s (5×5×5 k-mesh, spin-polarised, light settings) and 13 s (360 k-points) on 16 vCPUs (AMD EPYC).", "r²SCAN relaxation (12 atoms, 160 k-points, 5 steps): 11 s on 16 vCPUs (AMD EPYC).", "r²SCAN single point with band energies (12 atoms, 192 k-points, bands at 222 k-points): 19 s on 16 vCPUs (AMD EPYC).", "Together these used 17 vCPU-minutes."]}}